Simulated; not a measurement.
{"formula": "NpSb2", "space_group": "Cmce", "property": "altermagnetism and spin splitting", "method": {"name": "r²SCAN+rVV10", "program": "The DFT code and BoltzTraP2 26.3.1", "known_error": "Its classing of a given order agreed with a second analysis for all 137 antiferromagnets in our tests, and r²SCAN overstated the largest splitting by 40% in the one metal that we set against photoemission (Yang et al., arXiv:2405.12575)."}, "notes": ["These values belong to the calculated collinear order, which may well not be the real one, and another order would have others.", "In the calculated order, spins are parallel out to 5.19 Å, and opposed in all of the Np–Np pairs at 5.86 Å and in 2/3 at 5.89 Å. The real crystal's pattern can be another.", "The remaining notes are on the crystal's structure and ground state.", "A partly filled 5f shell has several states in r²SCAN, and a calculation can end in one that is up to 0.1 eV per atom above the lowest, with another gap and another ranking of the magnetic orders. In our tests, r²SCAN's volumes for metals with moments on uranium, plutonium or americium ran from 6% too small to 15% too large.", "The moments on neptunium are the spins alone, without the orbital moment, which opposes the spin and is usually as large or larger. The real moments on neptunium, and their order, may be quite different, and in many such metals they vanish.", "DFT can miss strong correlation in the 5f bands of neptunium, so the real states at the Fermi level may be quite different.", "r²SCAN+rVV10 can give a metal moments that are too large, or that the real one lacks, and can choose the wrong order."], "caution": "The crystal's structure or ground state is in some doubt; see the notes after the results.", "structure": {"cell": {"a": 6.221, "b": 6.096, "c": 17.869}, "sites": [["Np", "8f", 0, 0.1406, 0.1101], ["Sb", "8e", 0.25, 0.3778, 0.25], ["Sb", "8f", 0, 0.139, 0.4354]], "relaxed_in": "r²SCAN+rVV10", "starting_structure": "a calculated one from the Materials Project"}, "values": {"is_altermagnet": true, "largest_spin_moment_within_a_sphere_μB": 3.75, "wave_type": "d", "mean_splitting_in_the_top_1_eV_of_filled_states_eV": 0.013, "mean_splitting_in_the_bottom_1_eV_of_empty_states_eV": 0.019, "largest_splitting_in_those_filled_states_eV": 0.121, "largest_spin_polarisation_of_a_current_percent": 7, "is_clearly_below_other_sorts_of_order": false, "best_other_order_less_best_altermagnet_meV_per_magnetic_atom": 2.5}, "measured": ["Measured: ordered moment 1.9 μB (LaSb2 type, for Np)."], "ground_state": {"method": "r²SCAN+rVV10", "program": "dft", "energy_above_hull_meV_per_atom": 0, "magnetic_order": "antiferromagnetic"}, "notes_on_the_results": {"notes": ["It is an altermagnet, of d-wave type. No translation or inversion takes one spin's atoms to the other's, but a twofold rotation does. So the two spins' bands are split, with a sign that changes across two surfaces through Γ. Of the orders that were searched, the best that isn't an altermagnet lies 7 meV per Np higher. An order that alternates from cell to cell is no altermagnet. For each of the 5 distinct ways to double the cell, the one that is most like this order was also run, with no atom moved from this order's own relaxed structure. The lowest of those, which alternates across the (001) planes, lies within 4 meV per Np of it, which is too close to rank. Of the others, 1 couldn't be compared. The energy that is given for the best other order counts the lowest of the doubled cells too.", "The splittings leave out spin–orbit coupling, and are between each band and the same band of the other spin at its k-point. A mean splitting is over a mesh of 251 k-points that is skewed to keep off the planes where symmetry allows no splitting. The largest splitting found in the top 1 eV of the filled states is 0.12 eV, between −1.02 and −0.90 eV from the Fermi level, at a point near k = (0.32, 0.24, 0.17). Bands are paired in order of energy, which understates a splitting where they cross. By BoltzTraP2, at 300 K and with one relaxation time for both spins, a current is polarised by up to 7%, one way roughly along [1 3 0] and the other way roughly along [1 −3 0]. Here k is in the reciprocal axes of the conventional cell.", "The remaining notes are on the crystal's structure and ground state.", "A distortion to a lower symmetry shifts atoms by up to 0.03 Å, which is averaged out in the structure that is given."]}, "run_times": {"this_property": ["r²SCAN+rVV10 single point with band energies, with its SCF unconverged, 2 runs (12 atoms, 256 k-points, bands at 125 k-points, spin-polarised): 16 to 24 min each on 16 vCPUs (AMD EPYC).", "r²SCAN+rVV10 single point with band energies (12 atoms, 256 k-points, bands at 125 k-points, spin-polarised): 16 min on 32 vCPUs (AMD EPYC).", "BoltzTraP2, band interpolation and Boltzmann transport for one spin (12 atoms, 10 bands, 325 irreducible k-points): 3 s on 16 vCPUs (AMD EPYC).", "r²SCAN+rVV10 single point, 4 runs (spin-polarised): from 10 min to 1.7 h (both of those: 24 atoms, 72 k-points) on 16 vCPUs (AMD EPYC), summing to 2.6 h.", "r²SCAN+rVV10 single point (24 atoms, 72 k-points, spin-polarised): 30 min on 32 vCPUs (AMD EPYC).", "r²SCAN+rVV10 single point, with its SCF unconverged, 3 runs (24 atoms, 72 k-points, spin-polarised): 12 to 24 min each on 16 vCPUs (AMD EPYC), summing to 50 min.", "r²SCAN+rVV10 single point, with its SCF unconverged (24 atoms, 72 k-points, spin-polarised): 2.6 h on 32 vCPUs (AMD EPYC).", "Together these used 172 vCPU-hours."]}}